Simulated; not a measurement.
{"formula": "CaNi2As2", "space_group": "P4/nmm", "property": "relaxed structure and formation energy", "method": {"name": "r²SCAN", "program": "dft", "known_error": "On compounds other than oxides and halides in our tests, it missed measured formation enthalpies by 0.06 eV per atom and volumes by 1.6% on average. Its competing phases and elements may have used any of our builds. Put on one zero, their energies agreed within 0.13 meV per atom in nine of ten, but about one magnetic run in fifty ended in another state."}, "notes": ["A learned potential took the relaxation's first steps, and DFT finished it. No distortion of lower symmetry was looked for, except any that an order of spins or orbitals brings, so the crystal may be unstable against one.", "The hull is built from a list of measured and predicted phases of these elements, in the same method. Most of those were relaxed by a learned potential and then loosely by DFT, which in a few left the potential's cell as it was.", "In our tests the cohesive energies of 22 transition metals missed by 0.4 eV per atom on average, and a compound carries its elements' errors in proportion.", "The states at the Fermi level are averaged over about 0.1 eV.", "A label such as Ni1 counts that element's sites, in the structure's order.", "The formation energy is relative to fcc Ca, ferromagnetic fcc Ni and black As (not its usual form)."], "values": {"formation_energy_eV_per_atom": -0.716, "energy_above_hull_meV_per_atom": 9, "cohesive_energy_eV_per_atom": 4.14, "band_gap_eV": 0.0, "states_at_fermi_level_per_eV_per_atom": 0.57, "unenhanced_sommerfeld_coefficient_mJ_per_K2_per_mol_of_atoms": 1.34, "density_g_per_cm3": 6.31, "volume_Å3_per_atom": 16.18, "magnetic_order": "none", "dimensions_of_bonding": 3, "is_polar": false, "nearest_neighbours_Å": {"Ni–As": 2.35, "Ca–As": 3.12}, "neighbours": {"Ca": "8 As (4 at 3.12 and 4 at 3.16 Å) and 8 Ni (4 at 3.13 and 4 at 3.17 Å) [1 more As at 3.60 Å]", "Ni1": "4 As at 2.41 Å and 4 Ni at 2.92 Å [NiAs₄ tetrahedron, angles 105 to 118°]", "Ni2": "5 As (1 at 2.35 and 4 at 2.37 Å) [distorted NiAs₅ square pyramid]", "As1": "4 Ni at 2.37 Å and 4 Ca at 3.16 Å", "As2": "5 Ni (1 at 2.35 and 4 at 2.41 Å) and 4 Ca at 3.12 Å"}, "lowest_mixture_of_other_formulas": [{"formula": "CaNi5As3", "space_group": "Cmcm", "share_of_atoms": 0.5, "formation_energy_eV_per_atom": -0.536, "structure_is_by_analogy": true}, {"formula": "CaAs", "space_group": "P-62m", "share_of_atoms": 0.289, "formation_energy_eV_per_atom": -1.288, "structure_is_from": "the Materials Project"}, {"formula": "Ni11As8", "space_group": "P4_12_12", "share_of_atoms": 0.211, "formation_energy_eV_per_atom": -0.309, "structure_is_from": "the Materials Project"}], "energy_above_that_mixture_meV_per_atom": -11}, "measured": ["Measured on CaNi2As2 (I4/mmm): Sommerfeld coefficient 1.86 mJ/(K² mol of atoms) (from 2 to 10 K, from the heat capacity, on a single crystal).", "Measured on CaNi2As2 (I4/mmm): band gap 0 eV (a metal, no gap)."], "structure": {"origin_choice": 2, "cell": {"a": 4.125, "c": 9.511}, "sites": [["Ca", "2c", 0.25, 0.25, 0.2478], ["Ni", "2a", 0.75, 0.25, 0], ["Ni", "2c", 0.25, 0.25, 0.6221], ["As", "2b", 0.75, 0.25, 0.5], ["As", "2c", 0.25, 0.25, 0.8693]], "relaxed_in": "r²SCAN", "before_relaxation": {"source": "a calculated one from the Alexandria database", "space_group": "P4/nmm", "origin_choice": 2, "cell": {"a": 4.167, "c": 9.577}, "sites": [["Ca", "2c", 0.25, 0.25, 0.2467], ["Ni", "2a", 0.75, 0.25, 0], ["Ni", "2c", 0.25, 0.25, 0.6236], ["As", "2b", 0.75, 0.25, 0.5], ["As", "2c", 0.25, 0.25, 0.8698]]}}, "notes_on_the_results": {"notes": ["Through its 8 As, Ca shares faces with 4 Ca and 5 Ni, edges with 4 Ca and 4 Ni, and corners with 4 Ca and 12 Ni. Through its 4 As, Ni1 shares edges with 4 Ca and 4 Ni, and corners with 8 Ca and 8 Ni (Ni–As–Ni 118 to 121°). Through its 5 As, Ni2 shares faces with 5 Ca, edges with 4 Ni, and corners with 4 Ca and 8 Ni (Ni–As–Ni 121°).", "The crystal lies 9 meV per atom above another structure of this formula, one from the Materials Project in space group I4/mmm. That structure has a formation energy of −0.726 eV per atom and 16.3 Å³ per atom, and is listed with 5 atoms in its primitive cell. On its own mesh of k-points, that structure's gap is zero in r²SCAN. The Materials Project or the COD lists a sample in that space group.", "No lower state came from starting with parallel or opposed spins."]}, "run_times": {"relaxation_and_ground_state": ["The learned potential PET-OMat, first guess at the structure, which DFT may not use (10 atoms): 14 s on 4 vCPUs (AMD EPYC).", "r²SCAN single point, 10 runs: from 8 s (10 atoms, 200 k-points, light settings) to 39 s (20 atoms, 98 k-points, spin-polarised, light settings) on 4 vCPUs, summing to 3.1 min.", "r²SCAN single point, 2 runs (20 atoms, spin-polarised, light settings): 17 s (100 k-points) and 19 s (108 k-points) on 16 vCPUs.", "r²SCAN relaxation, 2 runs (10 atoms): 7 s (256 k-points, 5 steps) and 13 s (576 k-points, 4 steps) on 16 vCPUs (AMD EPYC).", "r²SCAN single point with band energies (10 atoms, 256 k-points, bands at 144 k-points): 10 s on 16 vCPUs (AMD EPYC).", "Together these used 31 vCPU-minutes."]}}